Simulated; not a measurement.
{"formula": "Sc3PdAl3Si2", "space_group": "P-62m", "property": "Bader charges", "method": {"name": "r²SCAN, with Bader's analysis of the density", "program": "our DFT code", "known_error": "In our tests on over 100 crystals, our DFT code's and VASP's mean charges of an element differed by 0.01 e in the median, and by about 0.3 e at most, in perchlorates, where our DFT code's match a calculation with all the electrons."}, "notes": ["A Bader charge is not an oxidation state: in a salt it's usually smaller, and in an alloy it also counts how the atoms share the space.", "Our own script averages the atoms' charges, and gives any maximum of the density on a bond between two like atoms of a non-metal or metalloid to those atoms.", "Electrons between the atoms, as in an electride, count as an atom's unless the density has a maximum there."], "values": {"mean_charges_e": {"Sc": 1.5, "Pd": -3.37, "Al": 1.35, "Si": -2.59}, "mean_basin_volumes_Å3": {"Sc": 11.4, "Pd": 31.2, "Al": 9.8, "Si": 29.3}}, "structure": {"cell": {"a": 6.61, "c": 4.059}, "sites": [["Sc", "3f", 0.4208, 0, 0], ["Pd", "1a", 0, 0, 0], ["Al", "3g", 0.7569, 0, 0.5], ["Si", "2d", "1/3", "2/3", 0.5]], "relaxed_in": "r²SCAN", "starting_structure": "a calculated one from the Open Quantum Materials Database"}, "ground_state": {"method": "r²SCAN", "program": "our DFT code", "energy_above_hull_meV_per_atom": 0, "magnetic_order": "none"}, "run_times": {"this_property": ["Our DFT code, r²SCAN single point with Bader charges (9 atoms, 768 k-points): 21 s on 4 vCPUs (AMD EPYC)."]}}